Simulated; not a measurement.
{"formula": "CaGeIrO6", "space_group": "P-31c", "property": "magnetic ground state among collinear orders", "method": {"name": "r²SCAN", "program": "dft", "known_error": "On insulators without a U in our tests, it told rightly whether a magnet has a net moment or is an antiferromagnet in 124 of 135, missed measured ordered moments by 0.4 μB on average, and gave an order to 9 of 22 that really have none. Its competing phases and elements may have used one too. Put on one zero, their energies agreed within 0.13 meV per atom in nine of ten, but about one magnetic run in fifty ended in another state."}, "notes": ["The moments are spins alone, and a site's is that within a sphere whose radius is about 0.4 of its atom's shortest bond. That holds only a third to three quarters of a 4d or 5d ion's spin.", "The values with spin–orbit coupling rest on a further run, with no atom moved and the spins started along c. All the others leave it out.", "The magnetic orders were compared without spin–orbit coupling, which is strong on Ir, and can change which is lowest."], "caution": "Some of these results are doubtful; see the notes after them.", "values": {"magnetic_order": "antiferromagnetic", "net_moment_μB_per_formula_unit": 0.0, "site_moments_μB": {"Ir": [1.07, -1.07], "O": [0.19, -0.19, 0.16, -0.16]}, "with_spin_orbit": {"sizes_of_spin_moments_μB": {"Ir": 1.0, "O": 0.16}}, "without_it_on_the_same_k_points": {"sizes_of_spin_moments_μB": {"Ir": 1.07, "O": 0.17}}, "list_of_orders": [{"order": "the ground state's order (spins opposed in 2/3 of the Ir–Ir pairs at 5.05 Å and 1/3 at 5.81 Å)", "energy_meV_per_magnetic_atom": -68}, {"order": "spins opposed in 2/3 of the Ir–Ir pairs at 5.05 Å and half at 5.81 Å", "energy_meV_per_magnetic_atom": -67}, {"order": "spins opposed in 2/3 of the Ir–Ir pairs at 5.05 Å and 2/3 at 5.81 Å", "energy_meV_per_magnetic_atom": -67}, {"order": "spins opposed in none of the Ir–Ir pairs at 5.05 Å and all at 5.81 Å", "energy_meV_per_magnetic_atom": -5.0}, {"order": "parallel spins", "energy_meV_per_magnetic_atom": 0}]}, "structure": {"cell": {"a": 5.053, "c": 10.042}, "sites": [["Ca", "2b", 0, 0, 0], ["Ge", "2c", "1/3", "2/3", 0.25], ["Ir", "2d", "2/3", "1/3", 0.25], ["O", "12i", 0.0046, 0.3711, 0.1462]], "relaxed_in": "r²SCAN", "starting_structure": "a calculated one from the Alexandria database"}, "ground_state": {"method": "r²SCAN", "program": "dft", "energy_above_hull_meV_per_atom": 12}, "notes_on_the_results": {"notes": ["By their coarse meshes of k-points, the list's energies can be several meV off.", "The magnetic order is undecided, since the states that were compared may fill their orbitals differently. The values are for the one that ends lowest. Spins are opposed in 2/3 of the Ir–Ir pairs at 5.05 Å and in 1/3 at 5.81 Å. The spins form (100) layers 1.5 to 2.9 Å apart, two up and two down.", "This is the lowest state found from seven collinear starts. The list's distances and energies, per Ir, are from rougher runs with fewer k-points, on the structure relaxed from parallel spins. With the two compared states relaxed and with the full k-points, this state lies 69 meV per Ir below parallel spins. The list leaves out further states, from −2.5 up. In the list, the state at 0 is a metal.", "This order drops a symmetry axis through the Ir ions, whose partly filled d level can then take a filling of its orbitals that parallel spins may have missed. So its difference from parallel spins may not be a coupling of the spins, and the order is in doubt.", "Without a U, the gap in r²SCAN of a compound with moments on an open d shell can be several times too narrow."]}}